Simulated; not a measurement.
{"formula": "Sr3Al2ZrO8", "space_group": "P-3m1", "property": "band gap under pressure", "method": {"name": "r²SCAN, from cells of slightly less and more volume with the shape and atoms relaxed, at 0 K", "program": "dft", "known_error": "In our tests of r²SCAN on nine mostly stiff crystals without moments, the gap's dE/d ln V was on average 1.0 eV from the measured one and its dE/dP 7 meV per GPa, though a soft crystal's error per GPa can be many times that."}, "notes": ["The remaining notes are on the crystal's structure and ground state.", "The gap in r²SCAN is typically 20 to 30% too narrow, by our tests."], "values": {"gap_slope_with_pressure_meV_per_GPa": 28.7, "gap_slope_with_log_volume_eV": -3.27, "least_direct_gap_slope_with_log_volume_eV": -3.01, "hydrostatic_bulk_modulus_GPa": 114}, "structure": {"cell": {"a": 5.635, "c": 7.092}, "sites": [["Sr", "1a", 0, 0, 0], ["Sr", "2d", "1/3", "2/3", 0.3432], ["Al", "2d", "1/3", "2/3", 0.7883], ["Zr", "1b", 0, 0, 0.5], ["O", "2d", "1/3", "2/3", 0.0267], ["O", "6i", 0.17, 0.83, 0.6767]], "relaxed_in": "r²SCAN", "starting_structure": "a calculated one from the Alexandria database"}, "ground_state": {"method": "r²SCAN", "program": "dft", "energy_above_hull_meV_per_atom": 71, "band_gap_eV": 4.15, "magnetic_order": "none"}, "notes_on_the_results": {"notes": ["With 2% less and more volume (steps of 0.02 in ln V), and the shape and atoms relaxed, the pressure changes by +2.37 and −2.18 GPa, which is a bulk modulus of 114 GPa. Each 1% of volume changes a by 0.36% and c by 0.29%.", "The r²SCAN gap changes by +65 meV when squeezed and by −66 meV when stretched, so dE/d ln V is −3.27 eV and dE/dP is 28.7 meV per GPa.", "The least direct gap changes by +59 meV when squeezed and by −61 meV when stretched, so its dE/d ln V is −3.01 eV and its dE/dP is 26.4 meV per GPa."]}, "run_times": {"this_property": ["r²SCAN relaxation in a fixed cell, 5 runs (14 atoms, 243 k-points): from 7 s (1 step) to 14 s (6 steps) on 16 vCPUs (AMD EPYC), summing to 52 s.", "r²SCAN single point with band energies, 3 runs (14 atoms, 4×4×4 k-mesh): from 11 s to 12 s (both of those: bands at 36 k-points) on 4 vCPUs (AMD EPYC), summing to 35 s.", "Together these used 16 vCPU-minutes."]}}